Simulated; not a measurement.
{"formula": "GeAsP", "space_group": "P1", "property": "spin–orbit splittings at the band edges", "method": {"name": "r²SCAN with spin–orbit coupling", "program": "dft", "known_error": "In our tests on 11 semiconductors with no atom heavier than tellurium, r²SCAN's split-off energies were typically 5% under the measured ones (in Carrier and Wei, arXiv:cond-mat/0403409), while its gaps are usually too narrow, and its spin splittings have had only one test against measurement (Sakano et al., arXiv:1205.3005)."}, "notes": ["The bands, and so the gap, were made self-consistent with spin–orbit coupling, with no atom moved.", "Coordinates of k are in the reciprocal axes of the conventional cell."], "caution": "The crystal's structure or ground state is in some doubt; see the notes after the results.", "values": {"r²SCAN_gap_without_the_coupling_eV": 0.42, "r²SCAN_gap_with_the_coupling_eV": 0.4, "valence_top_at": "near k = (0.04, 0.25, 0.04)", "conduction_bottom_at": "near k = (0.28, 0.25, 0)", "valence_spin_splitting_meV": 21, "conduction_spin_splitting_meV": 16}, "structure": {"cell": {"a": 4.988, "b": 5.075, "c": 5.307, "alpha": 89.93, "beta": 89.45, "gamma": 88.81}, "sites": [["Ge", "1a", 0, 0, 0], ["Ge", "1a", 0.3183, 0.1798, 0.3032], ["As", "1a", 0.6552, 0.8126, 0.2636], ["As", "1a", 0.8313, 0.3455, 0.7087], ["P", "1a", 0.1704, 0.6616, 0.738], ["P", "1a", 0.4837, 0.4955, 0.9947]], "relaxed_in": "r²SCAN+rVV10", "starting_structure": "a calculated one from the Alexandria database"}, "ground_state": {"method": "r²SCAN+rVV10", "program": "dft", "energy_above_hull_meV_per_atom": 108, "magnetic_order": "none"}, "notes_on_the_results": {"notes": ["Without the coupling, neither edge is a threefold level that lies clear of the other bands, so no split-off energy is given.", "Spins at the valence edge: the band's two branches lie 21 meV apart, with their spins roughly along [0 1 1]. The edge is a valley away from the k-points at which time reversal makes them meet, so it has no linear coefficient. Of such points the band comes nearest to the edge at the zone-boundary point k = (0, 0.5, 0), 112 meV lower, near which its branches part by 2αk, with α of 0.22 eV Å roughly along [2 0 1], 0.07 roughly along [2 3 −3], and next to nothing at right angles to both.", "Spins at the conduction edge: the band's two branches lie 16 meV apart, with their spins roughly along [3 −1 1]. The edge is a valley away from the k-points at which time reversal makes them meet, so it has no linear coefficient.", "The remaining notes are on the crystal's structure and ground state.", "In r²SCAN+rVV10, a gap as narrow as this crystal's is often half the real one, or less."]}, "run_times": {"this_property": ["r²SCAN single point, 2 runs (6 atoms): 10 s (72 k-points) and 25 s (288 k-points) on 4 vCPUs (Intel Xeon).", "r²SCAN single point with band energies (6 atoms, 168 k-points, bands at 456 k-points): 19 s on 16 vCPUs (Intel Xeon).", "r²SCAN single point with band energies, 2 runs (6 atoms, 168 k-points): 19 s (bands at 45 k-points) and 25 s (bands at 75 k-points) on 4 vCPUs (Intel Xeon).", "r²SCAN+SOC single point with band energies (6 atoms, 108 k-points, with a search for the band edges over many further k-points): 25 s on 16 vCPUs (Intel Xeon).", "Together these used 17 vCPU-minutes."]}}